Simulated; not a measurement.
{"formula": "LaAg2BiO2S2", "space_group": "P4mm", "property": "second-order optical susceptibility", "method": {"name": "r²SCAN perturbation theory to third order, for the electrons at low frequency with the ions held", "program": "The DFT code, with our own scripts for the figures over directions", "known_error": "In our tests on CdTe, ZnGeP₂, GaAs and ZnO, whose gaps in r²SCAN are under 1.5 eV, the largest entries were 1.2, 1.2, 1.35 and 3.2 times those measured with infrared light (ZnO's by Zu et al., arXiv:2304.14532), and a smaller entry was far rougher."}, "notes": ["The response has local fields but no excitons, and keeps r²SCAN's own gap, which is about 1.1 eV on its k-mesh, though a mesh can miss the band edges.", "d is half of χ⁽²⁾, in Voigt's notation with x, y and z along a, b and c. Symmetry, and Kleinman's at low frequency, gives the entries that aren't listed, and all change sign in the inverted crystal.", "A powder's d is Kurtz and Perry's root mean square over orientations, which ignores phase matching. The largest d is a size, without its sign.", "Where a cation has a lone pair, as Pb, Bi and Sn can, r²SCAN can greatly overstate the polar distortion, as it did in PbTiO₃ and Sn₂P₂S₆.", "The tests that give the known error had no compound of Bi.", "The values leave out spin–orbit coupling.", "The remaining notes are on the crystal's structure and ground state.", "r²SCAN puts Cu's and Ag's filled d levels too high, so such a compound's gap is typically 0.6 to 1.1 eV too narrow, and can close.", "With spin–orbit coupling a gap in r²SCAN is usually too narrow, so it needn't be nearer the real one than the gap without."], "structure": {"cell": {"a": 4.009, "c": 9.15}, "sites": [["Ag", "2c", 0.5, 0, 0], ["La", "1a", 0, 0, 0.3606], ["Bi", "1b", 0.5, 0.5, 0.6311], ["O", "2c", 0.5, 0, 0.5055], ["S", "1a", 0, 0, 0.8138], ["S", "1b", 0.5, 0.5, 0.2036]], "relaxed_in": "r²SCAN", "starting_structure": "a calculated one from the Open Quantum Materials Database"}, "values": {"powder_d_pm_per_V": 51.5, "largest_d_with_pump_and_harmonic_polarised_alike_pm_per_V": 60.0, "light_polarised_for_that_d": "at θ = 56° from z, at any φ", "d_pm_per_V": {"d31": 53.6, "d33": -10.4}, "refractive_indices_for_light_polarised": {"across c": 2.839, "along c": 2.713}, "miller_ratio_pm_per_V": 0.162}, "ground_state": {"method": "r²SCAN", "program": "dft", "energy_above_hull_meV_per_atom": 48, "magnetic_order": "none"}, "notes_on_the_results": {"notes": ["Miller's ratio is the powder's d over the cube of the mean linear susceptibility. The run bounds its own numerical error at 0.01 pm/V in an entry of d."]}, "run_times": {"this_property": ["r²SCAN DFPT Raman tensors and χ⁽²⁾ with their ground state (8 atoms, 108 k-points, 864-point k-mesh for the density and further k-points of its own for the field's response): 11 min on 16 vCPUs (Intel Xeon)."]}}